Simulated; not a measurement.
{"formula": "CaZnSi", "space_group": "P6_3/mmc", "property": "electron–phonon coupling and superconductivity", "method": {"name": "Harmonic phonons and their coupling to the electrons by linear response in r²SCAN, without spin–orbit coupling, and then the isotropic Eliashberg equations, with an assumed μ* of 0.13, the conventional value (arXiv:cond-mat/9604124), which we take at the phonons' root mean square energy", "program": "dft", "known_error": "In our tests on 39 superconductors it gave 0.3 to 5.5 times the measured transition temperature, and typically 1.3 times, on 20 its λ was typically 1.5 times the value inferred from experiment, and a few metals that hardly superconduct, or don't, got transitions of up to 12 K."}, "notes": ["The mesh of phonons stands for a supercell 13 Å wide. The electrons' smearing of 0.4 eV, with which the phonons were calculated, can hide a weak charge-density wave. For the sums over the Fermi surface, the phonons and their coupling were interpolated onto a much denser mesh.", "A transition temperature of zero means that none was found down to 0.1 K."], "caution": "Some of these results are doubtful; see the notes after them.", "values": {"electron_phonon_coupling_lambda": 0.14, "lambda_by_the_element_that_moves": {"Ca": 0.05, "Zn": 0.05, "Si": 0.05}, "three_lowest_branches_share_of_lambda_percent": 23, "most_strongly_coupled_share_of_the_zone_that_gives_half_of_lambda_percent": 9, "superconducting_temperature_K": 0.0, "superconducting_temperature_at_other_mu_star_K": {"0.10": 0, "0.16": 0}, "superconducting_temperature_anisotropic_K": 0.0, "sommerfeld_coefficient_with_phonon_enhancement_mJ_per_K2_per_mol_of_formula_units": 1.2, "states_of_both_spins_at_fermi_level_per_eV_per_atom": 0.15, "plasma_energy_eV": 1.5, "root_mean_square_fermi_speed_1e6_m_per_s": 0.34, "coupling_weighted_logarithmic_mean_phonon_energy_meV": 17, "coupling_weighted_root_mean_square_phonon_energy_meV": 22, "lambda_times_mean_square_phonon_energy_meV2": 66, "phonon_energy_below_which_half_of_lambda_lies_meV": 20, "highest_phonon_energy_meV": 44}, "structure": {"cell": {"a": 4.195, "c": 8.285}, "sites": [["Ca", "2a", 0, 0, 0], ["Zn", "2c", "1/3", "2/3", 0.25], ["Si", "2d", "1/3", "2/3", 0.75]], "relaxed_in": "r²SCAN", "starting_structure": "a calculated one from the Materials Project"}, "ground_state": {"method": "r²SCAN", "program": "dft", "energy_above_hull_meV_per_atom": 0, "magnetic_order": "none"}, "notes_on_the_results": {"notes": ["With an eighth of the points on the mesh for the Fermi surface, λ comes out 6% lower. That is usually mostly the coarser mesh's own error, and no error bar. The full mesh's density of states is within 3% of the converged one. The phonons' own mesh wasn't refined. At q = (0.5, 0, 0) and q = (0.5, 0, 0.5) in the reciprocal axes of the cell that is given, where a distortion would double the primitive cell, the phonons are merely interpolated, so an instability there could be missed.", "The remaining notes are on the crystal's structure and ground state.", "Learned potentials relaxed some other structures of this formula and put them higher, and DFT didn't calculate them, so one may still be lower."]}, "run_times": {"this_property": ["r²SCAN single point, 2 runs (6 atoms): 6 s (108 k-points) and 12 s (864 k-points) on 4 vCPUs (AMD EPYC).", "r²SCAN relaxation (6 atoms, 405 k-points, 2 steps): 10 s on 4 vCPUs (AMD EPYC).", "r²SCAN DFPT electron–phonon coupling with its ground state, Boltzmann resistivity and Eliashberg equations (6 atoms, 486 k-points, 18-point q-mesh, 9,216-point fine k- and q-mesh): 39 min on 16 vCPUs (AMD EPYC).", "Together these used 11 vCPU-hours."]}}